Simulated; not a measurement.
{"formula": "TmCuW2O8", "space_group": "P2/c", "property": "electric field gradients and quadrupole couplings", "method": {"name": "r²SCAN", "program": "our DFT code", "known_error": "In our tests on 74 crystals, 83 quadrupole couplings of various elements lay typically 10% from the measured ones, and within 25% four times in five, though small ones can be far off."}, "notes": ["The gradients are for atoms at rest. Vzz is the tensor's principal value of largest size. A coupling is the size of eQVzz/h, for the isotope's tabulated quadrupole moment Q (Stone, IAEA, INDC(NDS)-0833, 2021). A site's number counts its element's sites in the structure's order.", "Spin–orbit coupling is left out, which can move the gradients at and beside W. In our tests it moved some heavy elements' by next to nothing, and Bi's in Bi₂Se₃ by over half.", "We haven't compared a gradient at W with measurement, so the known error doesn't cover it.", "Any hyperfine field from the 4f moments of Tm is left out.", "The remaining notes are on the crystal's structure and ground state.", "Tm is calculated as trivalent, with its 4f electrons held in the core, so their moment and levels are left out. Its PAW file is pslibrary's, regenerated with an added f projector that was set by agreement with VASP.", "r²SCAN binds monovalent Cu in oxides too weakly against divalent Cu and the metal, by about 0.1 eV for each Cu atom in our test against measurement. So it makes Cu₂O unstable against CuO and Cu, though the real one is stable. Tm's empty 4f level may really lie below the conduction band, and narrow the gap.", "r²SCAN puts Cu's and Ag's filled d levels too high, so such a compound's gap is typically 0.8 to 1.5 eV too narrow, and can close.", "The ground state's values with spin–orbit coupling are our DFT code's without it, plus the changes that VASP finds in r²SCAN, since our DFT code can't add it with our PAW files that hold 4f electrons in the core."], "caution": "Some of these results are doubtful; see the notes after them.", "structure": {"cell": {"a": 4.978, "b": 5.845, "c": 10.814, "beta": 114.51}, "sites": [["Tm", "2e", 0, 0.1844, 0.25], ["Cu", "2f", 0.5, 0.7898, 0.25], ["W", "4g", 0.2355, 0.3219, 0.9853], ["O", "4g", 0.1541, 0.4113, 0.6136], ["O", "4g", 0.2157, 0.1323, 0.1116], ["O", "4g", 0.2708, 0.1294, 0.8633], ["O", "4g", 0.3446, 0.3878, 0.4043]], "relaxed_in": "r²SCAN", "starting_structure": "a measured one from the Crystallography Open Database"}, "values": {"sites": {"Tm": {"Vzz_1e21_V_per_m2": null}, "Cu": {"Vzz_1e21_V_per_m2": 2.02, "asymmetry": 0.71, "Vzz_axis": "along b", "isotope": "63Cu", "quadrupole_coupling_size_MHz": 10.7, "highest_NQR_line_MHz": 5.81}, "W": {"Vzz_1e21_V_per_m2": 21.4, "asymmetry": 0.82}, "O1": {"Vzz_1e21_V_per_m2": 3.32, "asymmetry": 0.97, "isotope": "17O", "quadrupole_coupling_size_MHz": 2.06, "highest_NQR_line_MHz": 0.547}, "O2": {"Vzz_1e21_V_per_m2": -2.01, "asymmetry": 0.38, "isotope": "17O", "quadrupole_coupling_size_MHz": 1.25, "highest_NQR_line_MHz": 0.364}, "O3": {"Vzz_1e21_V_per_m2": 2.44, "asymmetry": 0.96, "isotope": "17O", "quadrupole_coupling_size_MHz": 1.51, "highest_NQR_line_MHz": 0.402}, "O4": {"Vzz_1e21_V_per_m2": 2.93, "asymmetry": 0.91, "isotope": "17O", "quadrupole_coupling_size_MHz": 1.81, "highest_NQR_line_MHz": 0.486}}}, "ground_state": {"method": "r²SCAN", "program": "our DFT code", "energy_above_hull_meV_per_atom": 9, "magnetic_order_without_4f_moments": "none"}, "notes_on_the_results": {"notes": ["In 10²¹ V/m², Vzz comes out as +14.4 (asymmetry 0.72) at Tm. That isn't given as a value, since the 4f electrons are frozen as a round shell, which leaves out their own gradient.", "By Löwdin's projections, Cu's d orbitals hold 9.70 electrons, and dxy + dx²−y² − (dxz + dyz)/2 − dz² is −0.06, with z along the axis of Vzz. These counts move charge from anions to cations, so they compare only between sites with like neighbours, and to about 0.03 electron. A positive imbalance makes Vzz more positive, but uneven p orbitals, which aren't counted, often outweigh it.", "Where the asymmetry is near 1, Vzz's sign and axis say little."]}, "run_times": {"this_property": ["Our DFT code, r²SCAN single point with electric field gradients (24 atoms, 140 k-points): 16 s on 16 vCPUs (AMD EPYC).", "Our DFT code, r²SCAN single point (24 atoms, 140 k-points): 18 s on 16 vCPUs (AMD EPYC).", "Together these used 9.1 vCPU-minutes."]}}